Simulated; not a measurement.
{"formula": "KCu4S3", "space_group": "P4/mmm", "property": "phonon spectrum", "method": {"name": "harmonic phonons by finite displacements in r²SCAN", "program": "The DFT code for the forces and phonopy 4.13 for the interpolation, with our own scripts for the force constants and sums", "known_error": "In our tests on crystals that r²SCAN makes metals without moments, the entropy at 298 K was typically 2% from the measured one and at worst 13% too low (13 crystals), the highest optical frequency at Γ, without any longitudinal shift, typically 4% and at worst 14% (14), and the zone's boundary wasn't tested."}, "notes": ["The force constants are from frozen waves at 7 distinct wavevectors, on a superlattice that is at least 10 Å across. The softest waves were calculated again with more k-points.", "The electrons are smeared by 0.15 eV, which weakens any anomaly that comes from the Fermi surface.", "The sums over the modes are given whether or not the crystal survives to each temperature, and leave out anharmonicity, thermal expansion and the electrons' part.", "The k-points can move a metal's low modes far: in our tests a denser mesh raised one by half in one metal, and made a large imaginary one real in another.", "An instability that the Fermi surface causes between the calculated wavevectors could be missed, as could a weak one to a uniform strain.", "The Debye temperature is that of a Debye spectrum with the same mean frequency, and can lie far from the usual one, which rests on the sound waves.", "The dispersion's lines are in the reciprocal axes of the conventional cell, and run from Γ up to the wave that doubles the primitive cell. A point with * is interpolated, which is least sure for the lowest branches, and can make a real mode imaginary."], "structure": {"cell": {"a": 3.849, "c": 9.335}, "sites": [["K", "1a", 0, 0, 0], ["Cu", "4i", 0, 0.5, 0.3402], ["S", "1b", 0, 0, 0.5], ["S", "2h", 0.5, 0.5, 0.2062]], "relaxed_in": "r²SCAN", "starting_structure": "a calculated one from the Materials Project"}, "values": {"has_imaginary_modes": false, "highest_frequency_cm-1": 305, "optical_frequencies_at_gamma_cm-1": [61, 61, 73, 73, 84, 92, 92, 95, 98, 98, 104, 120, 154, 154, 201, 261, 261, 276, 276, 279, 291], "frequencies_at_zone_boundary_cm-1": {"Z": [26, 26, 50, 50, 52, 81, 81, 83, 84, 86, 86, 96, 99, 99, 125, 155, 155, 213, 253, 263, 263, 275, 275, 302], "A": [31, 55, 55, 63, 70, 70, 81, 100, 115, 116, 121, 121, 121, 129, 132, 236, 236, 254, 284, 286, 291, 291, 297, 297], "M": [31, 55, 55, 63, 70, 70, 79, 104, 111, 118, 119, 121, 121, 129, 132, 236, 236, 254, 277, 289, 289, 293, 298, 298], "X": [47, 53, 55, 64, 71, 76, 76, 84, 88, 90, 105, 113, 124, 125, 137, 179, 221, 223, 262, 264, 266, 293, 296, 305], "R": [47, 54, 56, 64, 72, 75, 75, 82, 85, 91, 104, 114, 123, 126, 137, 179, 216, 224, 262, 265, 276, 289, 291, 305]}, "dispersion_cm-1": {"(ζ, 0, 0)": {"ζ = 0": [0, 0, 0, 61, 61, 73, 73, 84, 92, 92, 95, 98, 98, 104, 120, 154, 154, 201, 261, 261, 276, 276, 279, 291], "ζ = 1/8*": [22, 22, 43, 63, 67, 73, 78, 79, 92, 92, 96, 100, 102, 108, 119, 155, 165, 199, 262, 266, 268, 275, 289, 290], "ζ = 1/4*": [41, 42, 56, 67, 70, 72, 74, 83, 91, 93, 98, 110, 115, 118, 121, 162, 191, 202, 262, 264, 273, 277, 288, 300], "ζ = 3/8*": [49, 53, 53, 65, 70, 73, 78, 81, 88, 90, 108, 109, 123, 124, 131, 173, 213, 214, 262, 269, 270, 277, 300, 303], "ζ = 1/2": [47, 53, 55, 64, 71, 76, 76, 84, 88, 90, 105, 113, 124, 125, 137, 179, 221, 223, 262, 264, 266, 293, 296, 305]}, "(ζ, ζ, 0)": {"ζ = 0": [0, 0, 0, 61, 61, 73, 73, 84, 92, 92, 95, 98, 98, 104, 120, 154, 154, 201, 261, 261, 276, 276, 279, 291], "ζ = 1/8*": [30, 36, 54, 68, 69, 74, 78, 80, 91, 94, 98, 104, 107, 108, 119, 161, 170, 198, 261, 264, 272, 277, 287, 294], "ζ = 1/4*": [47, 55, 58, 60, 75, 76, 82, 97, 101, 102, 107, 116, 119, 120, 122, 187, 203, 208, 261, 273, 278, 283, 289, 302], "ζ = 3/8*": [40, 52, 58, 66, 68, 73, 83, 103, 108, 111, 116, 117, 126, 128, 130, 221, 227, 238, 272, 282, 284, 293, 295, 300], "ζ = 1/2": [31, 55, 55, 63, 70, 70, 79, 104, 111, 118, 119, 121, 121, 129, 132, 236, 236, 254, 277, 289, 289, 293, 298, 298]}, "(0, 0, ζ)": {"ζ = 0": [0, 0, 0, 61, 61, 73, 73, 84, 92, 92, 95, 98, 98, 104, 120, 154, 154, 201, 261, 261, 276, 276, 279, 291], "ζ = 1/8*": [9, 9, 17, 59, 59, 75, 75, 84, 91, 91, 95, 98, 98, 102, 121, 154, 154, 203, 262, 262, 274, 276, 276, 294], "ζ = 1/4*": [17, 17, 32, 56, 56, 77, 77, 84, 90, 90, 95, 96, 98, 98, 123, 154, 154, 206, 262, 262, 265, 275, 275, 299], "ζ = 3/8*": [24, 24, 46, 52, 52, 80, 80, 84, 87, 87, 87, 96, 99, 99, 124, 155, 155, 211, 256, 263, 263, 275, 275, 301], "ζ = 1/2": [26, 26, 50, 50, 52, 81, 81, 83, 84, 86, 86, 96, 99, 99, 125, 155, 155, 213, 253, 263, 263, 275, 275, 302]}}, "density_of_states": {"bin_width_cm-1": 20, "percent_of_modes": [0, 2, 11, 13, 13, 14, 9, 1, 2, 2, 5, 3, 2, 10, 12, 2]}, "mean_frequency_cm-1": 150, "mean_frequency_by_element_cm-1": {"K": 106, "Cu": 101, "S": 231}, "debye_temperature_of_the_mean_frequency_K": 288, "widest_gap_cm-1": 17, "branch_groups": [{"branches": 15, "range_cm-1": [0, 137], "kinetic_energy_percent": {"Cu": 72, "K": 20}}, {"branches": 9, "range_cm-1": [154, 305], "kinetic_energy_percent": {"S": 86, "Cu": 14}}], "zero_point_energy_meV_per_atom": 27.9, "vibrational_free_energy_meV_per_atom": {"50 K": 27, "100 K": 21, "200 K": -2, "298 K": -37, "600 K": -186, "1000 K": -443}, "vibrational_entropy_J_per_K_mol_atoms": {"50 K": 5.9, "100 K": 15.3, "200 K": 29.1, "298 K": 38.2, "600 K": 55.1, "1000 K": 67.8}, "isochoric_heat_capacity_J_per_K_mol_atoms": {"50 K": 10.0, "100 K": 17.0, "200 K": 22.1, "298 K": 23.6, "600 K": 24.6, "1000 K": 24.8}, "isochoric_specific_heat_at_298_K_J_per_g_K": 0.484, "mean_on_site_force_constant_N_per_m": {"K": 27, "Cu": 51, "S": 110}, "rms_displacement_along_one_axis_at_298_K_Å": {"K": 0.141, "Cu": 0.15, "S": 0.109}, "rms_displacement_along_one_axis_at_0_K_Å": {"K": 0.065, "Cu": 0.058, "S": 0.054}, "rms_displacement_by_axis_at_298_K_Å": {"K": {"c": 0.143, "perpendicular to c": 0.14}, "Cu": {"c": 0.165, "perpendicular to c": 0.141}, "S": {"c": 0.112, "perpendicular to c": 0.107}}}, "ground_state": {"method": "r²SCAN", "program": "dft", "energy_above_hull_meV_per_atom": 3, "magnetic_order": "none"}, "notes_on_the_results": {"notes": ["The zone's boundary is listed only where a wave doubles the cell. The softest mode there has 77% of its kinetic energy on Cu and 23% on S, and moves the atoms mostly perpendicular to c."]}, "run_times": {"this_property": ["r²SCAN single point (8 atoms, 1,024 k-points): 28 s on 4 vCPUs (Intel Xeon).", "r²SCAN single point, 41 runs: from 18 s (8 atoms, 2,352 k-points) to 4.2 min (32 atoms, 256 k-points) on 16 vCPUs, summing to 70 min.", "phonopy, phonon spectrum and thermal properties from given force constants (8 atoms): 1 s on 4 vCPUs (Intel Xeon).", "phonopy, phonon density of states from given force constants (8 atoms): 1 s on 4 vCPUs (Intel Xeon).", "phonopy, phonon dispersion from given force constants (8 atoms): 1 s on 4 vCPUs (Intel Xeon).", "Together these used 19 vCPU-hours."]}}